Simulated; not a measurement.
{"formula": "Au(SeO3)Cl", "space_group": "P-1", "property": "point defect", "of": {"defect": "Nd on Au's site", "site": ["Au", "1a", 0, 0, 0]}, "method": {"name": "r²SCAN+rVV10 supercell at one k-point, searched from several starting structures in PBEsol, corrected for its size, and set against HSE06's band edges, with the 4f electrons of Nd held in the core, as many as Nd³⁺ has", "program": "VASP 6.6.1, with our DFT code for the band edges and the permittivity, and pydefect 0.10.1 for the correction", "known_error": "This sort of defect wasn't checked systematically, but donors' levels deeper than 0.1 eV were 0.4 eV from measured ones on average, and anion vacancies' 0.6 eV; any level at which the 4f shell of Nd gains or loses an electron is missing, and so is any charge that needs one; formation energies were 0.5 eV off for Schottky and Frenkel pairs, nearly all in halides, and a like calculation of neutral oxygen vacancies was 0.8 eV off."}, "notes": ["Charges from +2 to −2 were calculated, in a supercell of 72 atoms whose images lie 10.8 Å apart. There, at one mean-value k-point, away from Γ, VASP relaxed 15 defect structures with PBEsol, and then, with r²SCAN+rVV10, the best at each charge that the defect held. A relaxation stops, often at its first step in the second functional, once it is predicted to gain under 4 meV more in the first or 8 meV in the second, and that gain is counted. One that runs out of steps may have up to 50 meV left. The size correction (after Kumagai and Oba) uses a static permittivity of 4.0 to 8.3 by axis. Of three sites it is on the one that is lowest at a charge of 0, by 0.37 and 1.71 eV in PBEsol. Its other charges were started only there, and on another site its levels may differ.", "An electron that might trap itself beside it wasn't sought. Only the nearest neighbours are listed, so longer bonds may be left out.", "The remaining notes are on the crystal's structure and ground state.", "In our tests on compounds of Rh, Ir, Pd, Pt or Au with oxygen or a halogen, the gap in r²SCAN+rVV10 was typically 30 to 50% narrower than HSE06's, which may itself be too wide."], "caution": "Some of these results are doubtful; see the notes after them.", "structure": {"cell": {"a": 4.171, "b": 9.725, "c": 10.543, "alpha": 80.25, "beta": 87.65, "gamma": 86.92}, "sites": [["Au", "1a", 0, 0, 0], ["Au", "1b", 0, 0, 0.5], ["Au", "2i", 0.003, 0.5801, 0.1864], ["Se", "2i", 0.2212, 0.7134, 0.8982], ["Se", "2i", 0.3072, 0.1337, 0.7263], ["Cl", "2i", 0.2719, 0.1992, 0.432], ["Cl", "2i", 0.357, 0.497, 0.654], ["O", "2i", 0.0288, 0.7628, 0.2457], ["O", "2i", 0.0864, 0.0043, 0.6831], ["O", "2i", 0.0695, 0.3982, 0.1261], ["O", "2i", 0.0886, 0.1706, 0.0699], ["O", "2i", 0.3447, 0.6468, 0.0502], ["O", "2i", 0.3766, 0.0459, 0.8788]], "relaxed_in": "r²SCAN+rVV10", "starting_structure": "a measured one from the Crystallography Open Database"}, "values": {"stable_charges": null, "transition_levels": null, "formation_energy_with_fermi_level_at_valence_band_top_eV": null, "formation_energy_with_fermi_level_in_mid_gap_eV": null}, "ground_state": {"method": "r²SCAN+rVV10", "program": "our DFT code", "energy_above_hull_meV_per_atom": 0, "magnetic_order": "none"}, "notes_on_the_results": {"notes": ["The band edges are HSE06's, by our DFT code, 2.8 eV apart. Aligned by the mean electrostatic potential, HSE06's valence-band top lies 0.65 eV below r²SCAN+rVV10's, and its conduction-band bottom 0.46 eV above r²SCAN+rVV10's, whose gap is 1.65 eV with the supercell's settings. These values leave out spin–orbit coupling, which hardly changes the ground state's gap. Unless it is said below, a deep level stays put while those edges move, so its depth changes by that edge's shift.", "The defect's levels aren't settled, since at a charge of +2 the whole cell rearranged. Started from the same rearrangement, the perfect supercell gains nothing that matters in PBEsol, so the rearrangement is the defect's own, and reaches too far for this cell.", "The study goes on without counting those runs of the defect, so none of the numbers below is settled. That leaves no calculated state at a charge of +2, though one there may be stable. It may lie far lower, so any formation energy below may be far too high, and any charge beyond those that were calculated is a guess. The states that are counted give no level in the gap.", "At a charge of 0, it has 6 O at 2.24 to 2.58 Å, where Au had 4 O at 1.99 Å, and lies 0.6 Å off the site.", "Formation energy, not settled: 1.13 eV with the Fermi level in mid-gap (1.13 eV at the valence-band top and 1.13 eV at the conduction-band bottom), with chemical potentials, counted from the elements at 0 K, of −10.25 eV for Nd and 0.00 eV for Au, in equilibrium with elemental Au, solid AuCl₂ from the Materials Project, solid SeO₂ from the Materials Project and solid Nd₂(SeO₃)₃ from the Materials Project. By these energies the crystal can't form from Cl₂ and O₂ at 1000 K and 1 bar (−1.20 eV for Cl and −1.10 eV for O), so the growth that needs the least of those gases is taken, whether or not it is the best. The competing phases have Nd only as trivalent, so a real phase with another valence could raise the defect's least cost.", "At a charge of +2 at least one starting structure didn't settle, or rearranged the whole cell, and is left out. The 4f electrons of Nd are held in the core, so any band edge, level or trapping that they would bring is left out.", "These further numbers aren't settled. A state at a charge of +2 isn't counted, since the whole cell rearranged. If it is counted, then by r²SCAN+rVV10's own states, at +2 and 0, the uncounted state at a charge of +2 misses being stable by 0.51 eV. At a charge of +1 the search for a trapped hole found one that is bound by 0.37 eV, but only 17% of it lies on its leading atom. The distortion that traps the hole costs 0.31 eV, so that its light would peak at 2.08 eV."]}, "run_times": {"this_property": ["Our DFT code, r²SCAN single point (24 atoms, 24 k-points): 25 s on 4 vCPUs (AMD EPYC).", "Our DFT code, r²SCAN single point (24 atoms, 96 k-points): 20 s on 16 vCPUs (AMD EPYC).", "Our DFT code, r²SCAN single point with band energies, 3 runs (24 atoms, 24 k-points): from 13 s (bands at 30 k-points) to 21 s (bands at 109 k-points) on 16 vCPUs (AMD EPYC), summing to 54 s.", "Our DFT code, HSE06 single point with band energies (24 atoms, 24 k-points, bands at 1 k-point): 4.6 min on 16 vCPUs (Intel Xeon).", "Our DFT code, r²SCAN single point with band energies (24 atoms, 56 k-points, bands at 4 k-points): 14 s on 16 vCPUs (Intel Xeon).", "Our DFT code, r²SCAN DFPT Γ-point phonons, permittivity and Born charges with their ground state (24 atoms, 40 k-points, further k-points of its own for the field's response): 4.0 min on 16 vCPUs (Intel Xeon).", "pydefect, finite-size charge corrections, 20 runs: 2 to 5 s each on 4 vCPUs, summing to 59 s.", "Its runs, timed or not, include those on the perfect crystal, and any on an element, but not those behind its hull of competing phases."]}}